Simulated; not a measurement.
{"material": "amorphous Ge₂₅Si₆Te₄₁Se₂₈", "family": "selector and phase-change alloys", "design": {"base": "Te", "second": "Se", "second_percent": 28, "third": "Ge", "third_percent": 25, "fourth": "Si", "fourth_percent": 6}, "nominal_atomic_percent": {"Ge": 25.0, "Se": 28.0, "Si": 6.0, "Te": 41.0}, "method": "One cell of this glass, which learned potentials quenched from the melt and DFT then relaxed. One cell's values scatter about the glass's. The melts were cooled under a load, which was chosen to bring six trial glasses near their measured densities. So fast a quench leaves more disorder than a real glass has, and the composition may really crystallise or unmix. VASP then calculated the cells in r²SCAN+rVV10 at one k-point, without spin. A cell counts as relaxed if no force is over 0.15 eV/Å. A learned potential proposes how the ions follow a strain or a field, and directions in which it slides are pinned. That can leave one cell's modulus a fifth too high. The moduli are Voigt's averages, an upper bound. Neighbours are counted within 0.4 Å of the sum of their covalent radii but not across four-membered rings, and their means are over the atoms. The mean bond length averages each kind of bond's median. The formation energy is from the elements' crystals and molecules, whose runs had their own cutoff and k-meshes, with no correction. The electrons' responses are plain r²SCAN's. The spectrum is of independent electrons on a finer mesh, with the empty bands raised by HSE06's shift. Tauc's line is fitted where α is 100,000 to 400,000 per cm. The index is at 1550 nm, from that spectrum alone. The index leaves out the defects' absorption, below the Tauc gap or under 0.25 eV in r²SCAN. A nearly gapless cell's index can be a fifth from the others'.", "check_against_measurements": {"summary": "Against measurements on chalcogenide films and glasses, this method's mean error, and its root-mean-square error in a change, were: density 3% low and 4% (32 cases, and 1 with no value); Young's modulus 14% low and 20% (32 cases); index 7% high and 11% (18 cases); dielectric constant κ 4% high and 24% (8 cases, and 2 with no value); Tauc gap 22% low and 29% (27 cases). Over amorphous materials of all sorts, they were 1% high and 2% for 50 bond lengths, and 1% high and 13% for 53 coordination numbers. Between like materials the Tauc gap did no better than predicting no change. There were too few cases to judge dielectric constant κ. No formation energy or thermal conductivity was compared.", "properties": {"density": {"bar": "met", "least_change_taken_as_resolved": "10%"}, "Young's modulus": {"bar": "missed, with an error in a change of 20%, against a bar of 13% and 44% for predicting no change", "least_change_taken_as_resolved": "22%"}, "refractive index": {"bar": "missed, with an error in a change of 11%, against a bar of 3.5% and 22% for predicting no change", "least_change_taken_as_resolved": "13%"}, "mean bond length": {"bar": "missed, with an error in a change of 2.7% among films, against a bar of 2% and 22% for predicting no change", "least_change_taken_as_resolved": "4%"}, "mean coordination number": {"bar": "missed, with an error in a change of 13% (15% among films), against a bar of 10% and 69% for predicting no change", "least_change_taken_as_resolved": "17%"}}, "failed": {"Tauc gap, between like materials": "an error in a change of 29%, against a bar of 9% and 24% for predicting no change"}}, "atoms_in_the_cell": {"Ge": 25, "Se": 28, "Si": 6, "Te": 41}, "density_g_per_cm3": 4.931, "youngs_modulus_gpa": 22.74, "mean_coordination": 2.66, "mean_bond_length_angstrom": 2.536, "formation_energy_ev_per_atom": -0.077, "bulk_modulus_gpa": 15.744, "shear_modulus_gpa": 9.029, "failures": [], "structure_from_the_learned_potential": {"cubic_cell_side_angstrom": 14.705, "positions_angstrom": {"Ge": [[2.028, 1.436, 10.178], [4.844, 3.544, 5.313], [1.966, 1.04, 4.548], [14.121, 9.784, 11.097], [11.128, 7.437, 14.132], [8.155, 1.718, 12.302], [14.177, 9.21, 14.547], [8.207, 7.997, 5.118], [2.754, 8.052, 13.075], [2.504, 1.064, 2.12], [12.709, 11.637, 5.106], [3.914, 12.371, 3.293], [5.825, 6.815, 0.285], [10.109, 12.554, 2.025], [13.03, 0.047, 2.98], [10.726, 1.1, 0.263], [13.806, 2.93, 1.044], [8.586, 7.74, 7.615], [2.737, 5.835, 11.806], [4.368, 13.509, 8.523], [11.843, 4.104, 12.738], [7.46, 10.559, 8.685], [8.297, 4.432, 6.386], [0.381, 13.08, 10.309], [0.779, 9.474, 3.089]], "Se": [[6.22, 12.358, 3.947], [11.9, 9.401, 0.582], [13.817, 12.194, 7.195], [6.335, 8.653, 1.784], [9.282, 14.363, 12.905], [12.608, 5.139, 10.689], [4.532, 11.417, 7.366], [6.738, 4.708, 0.945], [4.46, 5.43, 3.911], [12.839, 8.9, 9.299], [11.869, 2.216, 2.456], [5.915, 14.641, 7.095], [1.474, 5.871, 9.702], [3.497, 6.768, 0.396], [11.888, 13.596, 0.629], [0.281, 7.74, 1.523], [12.567, 5.494, 14.557], [2.843, 2.609, 6.154], [9.318, 6.916, 0.943], [12.423, 9.312, 5.739], [6.05, 4.31, 7.214], [8.176, 11.621, 6.693], [14.154, 7.911, 12.541], [8.508, 14.505, 1.894], [9.555, 9.401, 8.966], [6.701, 12.031, 14.442], [7.321, 12.103, 10.468], [14.625, 2.386, 9.524]], "Si": [[0.073, 4.362, 10.675], [13.776, 9.908, 7.487], [5.127, 3.934, 2.338], [6.158, 12.537, 6.196], [7.641, 14.122, 14.535], [8.561, 8.987, 1.446]], "Te": [[14.183, 6.16, 6.45], [10.901, 13.474, 4.716], [9.022, 10.792, 14.332], [6.067, 1.251, 13.844], [6.866, 7.194, 12.622], [12.772, 1.738, 13.041], [6.098, 1.994, 3.656], [1.191, 3.959, 12.862], [10.966, 12.212, 10.388], [2.317, 13.212, 5.092], [9.241, 3.989, 13.076], [0.749, 11.39, 14.314], [1.351, 7.693, 5.061], [0.582, 4.2, 3.051], [4.988, 9.083, 12.002], [1.998, 14.388, 12.098], [9.376, 9.894, 3.66], [9.309, 2.057, 5.902], [4.928, 12.998, 11.005], [0.321, 0.45, 0.948], [13.998, 11.637, 2.831], [11.795, 14.153, 8.714], [5.091, 4.615, 11.392], [14.25, 0.923, 5.395], [1.555, 9.298, 7.476], [4.201, 2.705, 9.558], [11.698, 2.667, 7.059], [3.981, 13.85, 1.148], [6.009, 8.267, 8.211], [8.701, 5.659, 4.147], [3.1, 3.294, 0.973], [8.015, 1.613, 9.685], [3.307, 9.914, 2.567], [12.932, 4.803, 4.413], [10.291, 7.93, 11.807], [1.972, 14.416, 8.174], [13.104, 11.912, 12.314], [5.64, 8.562, 5.474], [9.503, 5.519, 8.427], [1.743, 10.654, 10.27], [10.779, 1.872, 9.841]]}}, "structure_relaxed_by_dft": {"cubic_cell_side_angstrom": 14.697, "positions_angstrom": {"Ge": [[2.052, 1.498, 10.208], [4.901, 3.52, 5.283], [2.087, 0.957, 4.515], [14.084, 9.873, 11.037], [11.206, 7.437, 14.217], [8.098, 1.896, 12.299], [14.286, 9.222, 14.535], [8.185, 8.11, 5.128], [2.622, 7.82, 13.208], [2.605, 1.001, 2.085], [12.707, 11.66, 5.136], [3.91, 12.237, 3.297], [5.896, 6.808, 0.317], [10.201, 12.55, 1.989], [13.14, 14.597, 3.012], [10.659, 1.201, 0.262], [13.864, 2.922, 1.031], [8.621, 7.759, 7.591], [2.769, 5.766, 11.736], [4.34, 13.514, 8.614], [11.823, 4.17, 12.719], [7.405, 10.54, 8.781], [8.345, 4.467, 6.283], [0.342, 13.154, 10.242], [0.663, 9.339, 3.217]], "Se": [[6.192, 12.27, 4.014], [12.018, 9.38, 0.678], [13.836, 12.155, 7.224], [6.357, 8.679, 1.801], [9.304, 14.547, 12.856], [12.633, 5.169, 10.662], [4.493, 11.401, 7.501], [6.839, 4.652, 0.84], [4.565, 5.408, 3.845], [12.808, 8.915, 9.272], [11.978, 2.071, 2.512], [5.819, 14.623, 7.074], [1.475, 5.871, 9.664], [3.556, 6.655, 0.503], [11.851, 13.719, 0.543], [0.36, 7.678, 1.48], [12.583, 5.479, 14.61], [2.89, 2.585, 6.119], [9.336, 6.967, 0.95], [12.395, 9.328, 5.7], [6.127, 4.262, 7.18], [8.137, 11.641, 6.811], [14.189, 7.966, 12.486], [8.525, 14.395, 1.894], [9.524, 9.393, 9.018], [6.842, 12.004, 14.268], [7.13, 11.708, 10.763], [14.602, 2.364, 9.512]], "Si": [[0.074, 4.353, 10.63], [13.788, 9.873, 7.452], [5.212, 3.916, 2.248], [6.094, 12.491, 6.265], [7.705, 14.127, 14.482], [8.586, 9.031, 1.493]], "Te": [[13.791, 6.257, 6.458], [10.945, 13.521, 4.693], [9.169, 10.804, 14.356], [6.078, 1.28, 13.915], [6.669, 7.416, 12.582], [12.705, 1.787, 13.066], [6.114, 1.962, 3.6], [1.236, 3.875, 12.793], [10.89, 12.223, 10.477], [2.268, 13.097, 5.023], [9.22, 4.335, 12.552], [0.884, 11.358, 14.212], [1.22, 7.326, 5.08], [0.504, 4.115, 3.256], [4.665, 9.277, 12.292], [2.079, 14.352, 12.077], [9.354, 10.024, 3.699], [9.462, 2.173, 5.693], [4.784, 13.103, 11.155], [0.353, 0.426, 0.965], [13.98, 11.692, 2.868], [11.569, 14.147, 8.7], [5.159, 4.682, 11.294], [14.318, 0.871, 5.312], [1.534, 9.147, 7.351], [4.231, 2.711, 9.529], [11.796, 2.893, 6.898], [4.044, 13.714, 1.14], [6.016, 8.235, 8.236], [8.731, 5.807, 4.111], [3.106, 3.291, 0.983], [7.821, 1.646, 9.697], [3.225, 9.78, 2.685], [12.745, 4.545, 4.429], [10.392, 7.945, 11.886], [1.945, 14.425, 8.207], [13.06, 11.949, 12.34], [5.58, 8.559, 5.537], [9.59, 5.535, 8.32], [1.667, 10.733, 10.076], [10.6, 1.849, 9.76]]}}, "run_times": ["melt and quench on a learned NEP in LAMMPS, and an anneal on PET-MAD-S 1.6, 6 runs (100 atoms): 1,037 to 1,183 s each on 4 vCPUs (AMD EPYC).", "r²SCAN+rVV10 relaxation in VASP, 6 runs (100 atoms): 692 to 1,459 s each on 16 vCPUs (AMD EPYC, Intel Xeon).", "r²SCAN response to a field in VASP, 4 runs (100 atoms): 2,112 to 3,708 s each on 16 vCPUs (AMD EPYC).", "r²SCAN+rVV10 force constants in VASP, 4 runs (100 atoms): 742 to 904 s each on 16 vCPUs (AMD EPYC).", "r²SCAN+rVV10 elastic constants in VASP, 6 runs (100 atoms): 813 to 1,471 s each on 16 vCPUs (AMD EPYC, Intel Xeon).", "HSE06 levels in VASP, 4 runs (100 atoms): 189 to 248 s each on 16 vCPUs (AMD EPYC, Intel Xeon).", "r²SCAN optical spectrum in VASP, 4 runs (100 atoms): 573 to 867 s each on 16 vCPUs (AMD EPYC, Intel Xeon)."]}